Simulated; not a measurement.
{"formula": "Zn2GaSn", "space_group": "I-42d", "property": "orbital make-up of the electronic states", "method": {"name": "r²SCAN, with Löwdin's projections of the states", "program": "our DFT code", "known_error": "In our tests on 61 crystals, our DFT code and VASP agreed within 0.05 eV on a centre and 1 point on a share nine times in ten, but another choice of orbitals often changes a share by 10 to 60% of itself, and typically moves a centre by 0.1 eV, or by 0.3 for an early metal's d and 0.7 for a metal's p."}, "notes": ["Our DFT code projects the states on free atoms' orbitals, made orthogonal by Löwdin's method, and our own script averages over energy, so counts and shares are approximate.", "A shell's centre is the mean energy of the middle 80% of its filled states, over all its element's atoms, and its marks are the means around their 10% and 90% points. Its count includes its share of the bonds, so a formally empty shell has one too.", "In our tests against measurement (in arXiv:1505.05245 and arXiv:2007.11150), r²SCAN put the d states of Zn and Cd 1.6 to 3.2 eV too high.", "Energies are from the Fermi level, and states are counted down to −17 eV. A shell may have gaps between its marks, so its centre is a mean and needn't be a level. Weight in a distant band can pull a mark far out, and the centre too.", "Densities of states are of both spins, and are converged to about 5%, except beside narrow peaks and in dips. Those at the Fermi level are averaged over about 0.1 eV, so beside a steep edge they take in its tail.", "The rest of the states lies in shells that aren't named, such as most elements' outer s, or in no orbital, as between the atoms. Most metals' empty p shells aren't projected on, so their neighbours' counts and shares take in part of that weight.", "These states are calculated without spin–orbit coupling, which would split Sn 5p.", "The remaining notes are on the crystal's structure and ground state.", "r²SCAN puts grey tin, the reference for Sn, about 0.1 eV per atom too far below white tin, the metal (against the real difference in Mehl et al., arXiv:2010.07168). So a metal's formation energy can be about 0.1 eV too high for each Sn atom, as our fit to measured intermetallics also finds, with a wide scatter. That changes its energy above the hull only where elemental Sn is a competing phase."], "structure": {"cell": {"a": 4.418, "c": 16.585}, "sites": [["Zn", "8d", 0.1927, 0.25, 0.125], ["Ga", "4a", 0, 0, 0], ["Sn", "4b", 0, 0, 0.5]], "relaxed_in": "r²SCAN", "starting_structure": "a calculated one from the Alexandria database"}, "values": {"filled_shells": {"Zn 3d": {"electrons_per_atom": 10.0, "centre_eV": -7.64, "lower_mark_eV": -8.0, "upper_mark_eV": -7.2}, "Ga 4s": {"electrons_per_atom": 1.5, "centre_eV": -6.44, "lower_mark_eV": -9.6, "upper_mark_eV": -2.1}, "Ga 4p": {"electrons_per_atom": 2.7, "centre_eV": -3.38, "lower_mark_eV": -8.1, "upper_mark_eV": -0.7}, "Sn 5s": {"electrons_per_atom": 1.6, "centre_eV": -7.12, "lower_mark_eV": -9.8, "upper_mark_eV": -2.6}, "Sn 5p": {"electrons_per_atom": 3.1, "centre_eV": -2.76, "lower_mark_eV": -7.2, "upper_mark_eV": -0.5}}, "states_at_the_fermi_level_per_eV_per_atom": 0.32, "mean_states_per_eV_per_atom_in_ranges_from_the_fermi_level": {"−1.5 to 0 eV": 0.4, "−0.3 to 0 eV": 0.35, "0 to 0.3 eV": 0.3, "0 to 1.5 eV": 0.25}, "shares_at_the_fermi_level_percent": {"Sn 5p": 47, "Ga 4p": 24, "Ga 4s": 6, "Sn 5s": 4, "Zn 3d": 2, "the rest": 18}, "states_at_the_fermi_level_per_eV_per_atom_of_its_element": {"Zn 3d": 0.011, "Ga 4s": 0.074, "Ga 4p": 0.31, "Sn 5s": 0.051, "Sn 5p": 0.6}}, "ground_state": {"method": "r²SCAN", "program": "our DFT code", "energy_above_hull_meV_per_atom": 112, "magnetic_order": "none"}, "notes_on_the_results": {"notes": ["Within 1.5 eV of the Fermi level the density of states, per eV and atom and averaged over about 0.1 eV, is highest (0.50) at −1.25 eV. Within 1.5 eV of the Fermi level it is lowest (0.18) at +0.60 eV."]}, "run_times": {"this_property": ["Our DFT code, r²SCAN single point with density of states (8 atoms, 8×8×8 k-mesh, 15×15×15 k-mesh for the density of states): 44 s on 16 vCPUs (Intel Xeon)."]}}